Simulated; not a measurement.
{"formula": "BaGa2Si2", "space_group": "Pnma", "property": "relaxed structure and formation energy", "method": {"name": "r²SCAN", "program": "dft", "known_error": "On alloys and other crystals with few anions or none in our tests, it missed measured formation enthalpies by 0.05 eV per atom and volumes by 1.5% on average. Its competing phases and elements may have used any of our builds. Put on one zero, their energies agreed within 0.13 meV per atom in nine of ten, but about one magnetic run in fifty ended in another state."}, "notes": ["A learned potential took the relaxation's first steps, and DFT finished it. No distortion of lower symmetry was looked for, except any that an order of spins or orbitals brings, so the crystal may be unstable against one.", "The hull is built from a list of measured and predicted phases of these elements, in the same method. Most of those were relaxed by a learned potential and then loosely by DFT, which in a few left the potential's cell as it was.", "The states at the Fermi level are averaged over about 0.1 eV.", "A label such as Ga1 counts that element's sites, in the structure's order.", "The formation energy is relative to bcc Ba, α-Ga and diamond Si."], "structure": {"cell": {"a": 9.992, "b": 4.26, "c": 10.722}, "sites": [["Ba", "4c", 0.2485, 0.25, 0.1676], ["Ga", "4c", 0.0379, 0.25, 0.8679], ["Ga", "4c", 0.1157, 0.25, 0.4493], ["Si", "4c", 0.3696, 0.25, 0.4535], ["Si", "4c", 0.4722, 0.25, 0.8551]], "relaxed_in": "r²SCAN", "before_relaxation": {"source": "a guess, made by putting other elements into another crystal's structure, and relaxing or resizing it with learned potentials", "space_group": "Pnma", "cell": {"a": 10.04, "b": 4.239, "c": 10.667}, "sites": [["Ba", "4c", 0.2503, 0.25, 0.166], ["Ga", "4c", 0.0383, 0.25, 0.8687], ["Ga", "4c", 0.1159, 0.25, 0.4483], ["Si", "4c", 0.3682, 0.25, 0.4534], ["Si", "4c", 0.4722, 0.25, 0.8549]]}}, "values": {"formation_energy_eV_per_atom": -0.384, "energy_above_hull_meV_per_atom": 7, "cohesive_energy_eV_per_atom": 3.79, "band_gap_eV": 0.0, "states_at_fermi_level_per_eV_per_atom": 0.11, "unenhanced_sommerfeld_coefficient_mJ_per_K2_per_mol_of_atoms": 0.27, "density_g_per_cm3": 4.84, "volume_Å3_per_atom": 22.82, "magnetic_order": "none", "dimensions_of_bonding": 3, "is_polar": false, "nearest_neighbours_Å": {"Ga–Si": 2.48, "Ba–Si": 3.3}, "neighbours": {"Ba": "7 Si at 3.30 to 3.67 Å and 9 Ga at 3.30 to 3.88 Å [2 more Si at 4.00 to 4.03 Å]", "Ga1": "4 Si (1 at 2.48, 2 at 2.50 and 1 at 2.55 Å), 4 Ba (2 at 3.59 and 2 at 3.70 Å) and 2 Ga at 3.63 Å", "Ga2": "4 Si (2 at 2.52 and 2 at 2.54 Å), 4 Ba (1 at 3.30, 2 at 3.44 and 1 at 3.88 Å) and 2 Ga at 3.33 Å", "Si1": "4 Ga (2 at 2.50, 1 at 2.54 and 1 at 2.55 Å) and 3 Ba (1 at 3.30 and 2 at 3.35 Å) [1 more Ba at 4.00 Å]", "Si2": "4 Ga (1 at 2.48, 2 at 2.52 and 1 at 2.54 Å) and 4 Ba (2 at 3.52 and 2 at 3.67 Å) [1 more Ba at 4.03 Å]"}, "shortest_distances_of_other_pairs_Å": {"Si–Si": 3.51}, "lowest_mixture_of_other_formulas": [{"formula": "BaGaSi", "space_group": "P-6m2", "share_of_atoms": 0.4, "formation_energy_eV_per_atom": -0.555, "structure_is_from": "the Materials Project"}, {"formula": "BaGa4", "space_group": "I4/mmm", "share_of_atoms": 0.333, "formation_energy_eV_per_atom": -0.509, "structure_is_from": "the Materials Project"}, {"formula": "Si", "share_of_atoms": 0.267}], "energy_above_that_mixture_meV_per_atom": 7}, "notes_on_the_results": {"notes": ["Learned potentials relaxed some other structures of this formula and put them higher, and DFT didn't calculate them. The nearest is in space group I4/mmm, and is estimated to lie about 95 meV per atom higher.", "The relaxed crystal is itself among the listed phases, one built by analogy with a form of BaAl₂Si₂.", "No moments survive from a start with parallel spins.", "It has no gap, as the valence and conduction bands overlap, by at least 0.31 eV."]}, "run_times": {"relaxation_and_ground_state": ["The learned potential PET-MAD, first guess at the structure, which DFT may not use (20 atoms): 11 s on 4 vCPUs (Intel Xeon).", "r²SCAN single point, 2 runs (20 atoms): 19 s (72 k-points, light settings) and 34 s (24 k-points, spin-polarised) on 4 vCPUs (Intel Xeon).", "r²SCAN single point, 2 runs (20 atoms): 16 s (216 k-points) and 17 s (72 k-points, spin-polarised, light settings) on 16 vCPUs (Intel Xeon).", "r²SCAN relaxation (20 atoms, 84 k-points, 5 steps): 16 s on 16 vCPUs (Intel Xeon).", "r²SCAN single point with band energies, 3 runs (20 atoms, 108 k-points): from 15 s (bands at 43 k-points) to 52 s (bands at 128 k-points) on 16 vCPUs (Intel Xeon), summing to 82 s.", "Together these used 39 vCPU-minutes."]}}